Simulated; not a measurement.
{"formula": "AgCd2GaSe2S2", "space_group": "Cm", "property": "quasiparticle band gap", "method": {"name": "G₀W₀ from r²SCAN with the DFT code's correction for the incomplete basis, without phonons or spin–orbit coupling, but for the values that name the coupling", "program": "The DFT code, with the basis correction from", "known_error": "In our tests on 29 compounds of Ag, G₀W₀ from r²SCAN with the basis correction and the self-energy's diagonal alone missed 16 measured band gaps by 0.2 eV on average (by 7% in the median) and by 0.4 at worst, and was too wide in 4 and too narrow in 12. It lay from 0.27 eV below to 0.70 eV above the 13 measured optical gaps, which excitons can lower, and differed from them by 9% in the median. Spin–orbit coupling was included in those tests."}, "notes": ["For the gap with spin–orbit coupling, each band edge is moved as the coupling moves it in r²SCAN."], "caution": "The crystal's structure or ground state is in some doubt; see the notes after the results.", "structure": {"cell": {"a": 14.988, "b": 4.046, "c": 7.223, "beta": 115.86}, "sites": [["Ag", "2a", 0, 0, 0], ["Cd", "2a", 0.2117, 0, 0.882], ["Cd", "2a", 0.7344, 0, 0.4397], ["Ga", "2a", 0.4801, 0, 0.4591], ["Se", "2a", 0.3009, 0, 0.2993], ["Se", "2a", 0.8032, 0, 0.8294], ["S", "2a", 0.024, 0, 0.6654], ["S", "2a", 0.5487, 0, 0.2384]], "relaxed_in": "r²SCAN+rVV10", "starting_structure": "a calculated one from the Alexandria database"}, "values": {"band_gap_eV": 1.25, "gap_type": "direct", "valence_top_at": "Γ", "conduction_bottom_at": "Γ", "least_direct_gap_eV": 1.25, "numerical_error_eV": 0.25, "quasiparticle_weight_at_valence_top": 0.75, "quasiparticle_weight_at_conduction_bottom": 0.78, "gap_between_the_same_states_in_r²SCAN_eV": 0.44, "gap_between_the_same_states_with_bare_exchange_eV": 6.3, "band_gap_with_spin_orbit_eV": 1.24, "least_direct_gap_with_spin_orbit_eV": 1.24}, "ground_state": {"method": "r²SCAN+rVV10", "program": "dft", "energy_above_hull_meV_per_atom": 84, "band_gap_eV": 0.4, "magnetic_order": "none"}, "notes_on_the_results": {"notes": ["G₀W₀ starts from r²SCAN without rVV10, whose gap on this structure is 0.44 eV.", "On 240 k-points, with the screening and the empty bands cut off at 100 eV, G₀W₀'s gap is an unconverged 0.98 eV between the final edge states. Extrapolating the mesh, from 72 and 240 points, changes that by +0.04 eV. The DFT code's own correction for the incomplete basis, taken from two further runs on 72 k-points, one without it and one with it and with the program's own choice of bands and screening cutoff, changes it by +0.23 eV. The numerical error is about ±0.25 eV, mostly from the basis. The basis's share of that error isn't measured for this crystal, but is taken as 40% of the correction, and at least 0.25 eV.", "The compact d levels of Ag converge very slowly with the basis in GW, so where they form a band edge, the gap rests on the DFT code's correction for that basis, and may be off by a few tenths of an eV.", "Spin–orbit coupling changes r²SCAN's gap by under 0.02 eV.", "As is usual, this G₀W₀ takes only the self-energy's diagonal, and linearises the quasiparticle equation. The weights Z are from the runs without the basis correction.", "The DFT code gives the quasiparticle levels and their correction for the basis, and our own scripts extrapolate them in k-points and interpolate them onto a denser mesh of k-points.", "The remaining notes are on the crystal's structure and ground state.", "Learned potentials relaxed some other structures of this formula and put them higher, and DFT didn't calculate them, so one may still be lower."]}, "run_times": {"this_property": ["G₀W₀@r²SCAN quasiparticle energies with their ground state, 2 runs (8 atoms, 506 bands, 100 eV screening cutoff): 25 s (36 k-points) and 56 s (72 k-points) on 16 vCPUs (AMD EPYC).", "G₀W₀@r²SCAN quasiparticle energies with their ground state (8 atoms, 240 k-points, 506 bands, 100 eV screening cutoff): 1.7 min on 60 vCPUs (AMD EPYC).", "r²SCAN+rVV10 single point with band energies, 2 runs (8 atoms, 135 k-points): 22 s (bands at 61 k-points) and 35 s (bands at 27 k-points) on 4 vCPUs.", "G₀W₀@r²SCAN quasiparticle energies without the basis correction, with their ground state (8 atoms, 72 k-points, 506 bands, 100 eV screening cutoff): 2.7 min on 4 vCPUs (Intel Xeon).", "G₀W₀@r²SCAN quasiparticle energies with the basis correction, with their ground state (8 atoms, 72 k-points, 319 bands, 100 eV screening cutoff): 2.9 min on 4 vCPUs (Intel Xeon).", "r²SCAN single point, 2 runs (8 atoms): 12 s (48 k-points) and 19 s (200 k-points) on 4 vCPUs (AMD EPYC).", "r²SCAN single point with band energies (8 atoms, 135 k-points, bands at 204 k-points): 16 s on 16 vCPUs (AMD EPYC).", "r²SCAN single point with band energies (8 atoms, 135 k-points, bands at 5 k-points): 14 s on 4 vCPUs (AMD EPYC).", "r²SCAN+SOC single point with band energies (8 atoms, 80 k-points, with a search for the band edges over many further k-points): 4 s on one H100 GPU.", "Together these used 2.6 vCPU-hours and 4 s of an H100."]}}